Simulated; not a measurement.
{"step": "CH3CC* → CH2CC* + H*", "face": "HfN(100)", "about": "Part of a network of reactions for the thermal atomic layer deposition of HfN on itself. The slab was cut from the crystal at rev-vdW-DF2's lattice (a = 4.529 Å), and is 6.9 Å thick, with its lowest 50% of atoms held and Hf and N outermost. In rev-vdW-DF2 it had the lowest surface energy of 6 endings with the film's own formula, of 6 low-index faces that aren't polar, each in its smallest cell. In rev-vdW-DF2's tests of this slab with Cl, CO and an adatom, a finer k-mesh than the energies' moved an energy of adsorption by up to 0.02 eV (1.1%), a wider cell (where the site was the same) by 0.01 eV (0.6%), and more held layers by 0.07 eV (3.0%), where the percentages are of those energies' mean size. Its low work function can bring the program's warning of density in the vacuum, but 7.5 Å more vacuum moved the energies of NH₃, NH₂ and Br by at most 0.001 eV (0.1% of their binding). Vibrations are taken on a rigid slab, so by the reduced mass the stretch of a bond to one of its N, other than H's, can be a quarter or more too low.", "method": "Plane-wave PAW DFT in our DFT code. rev-vdW-DF2 made the structures and vibrations, from starts that learned potentials proposed, and r²SCAN+rVV10, optB88-vdW and RPBE are single points on those structures. optB88-vdW is close kin to rev-vdW-DF2, so their agreement shows little, and RPBE has no dispersion, so it binds large fragments too weakly. A star marks what is adsorbed. Each fragment is alone in its cell on a clean face, where a film that grows is crowded and rough. Energies are electronic, with no zero-point energy unless they say so. The slab is Hf40N40, with its lowest 40 atoms held, in a cell of 1.03 nm² by 25 Å, with a dipole correction. Its k-mesh is 2×2 shifted for structures and 3×3 for energies, which are extrapolated from a Gaussian smearing of 0.2 eV. Each energy had a search for lower electronic states. rev-vdW-DF2's also tested for a magnet, and the other methods have spin only where it found one. Wavenumbers are with the slab held still, so by the reduced mass the stretch of a bond to one of its atoms is too low, by up to about half where that atom is much the lighter. Reactants and products are each at their lowest found, and apart, from runs that aren't among those timed here. Atoms count as bonded within 1.22 times the sum of their covalent radii plus 0.1 Å, and hollows of different stacking aren't told apart.", "search": "The learned potential PET-MAD began 18 scans and 40 guesses with the bonds half made, and refined the lowest, which it also tried at 24 other places. Another learned potential climbed from 32 copies of the lowest tops. DFT tried 2 of the lowest paths, and a lower one may exist. Moves between sites and conformers are taken to be faster than the step. One calculator jumped between all these structures, which is the likely cause of any warning on its trajectory's energy.", "known_errors": ["Against 15 barriers of small molecules on Ru, Rh, Ir and NiAl, derived from measurements (three are those of functionals that match molecular beams, one of them RPBE), the mean absolute error was 0.41 eV (46% of the mean size) in rev-vdW-DF2, 0.50 (55%) in r²SCAN+rVV10, 0.35 (39%) in optB88-vdW and 0.16 (18%) in RPBE. On average rev-vdW-DF2 put the 7 from the gas 0.56 eV (77%) too low, the 5 splittings on the surface 0.29 eV (31%) too low and the 3 recombinations 0.28 eV (22%) too high. In rev-vdW-DF2, 29 differences between them of over 0.2 eV (0.87 on average) were 58% off, and 86% had the right sign. So rev-vdW-DF2 missed our pass mark (0.2 eV and 25%, with differences under 50% off and 85% right in sign). RPBE met it. Trends between faces are barely tested. No measured case had a halogen, a precursor or a large ligand, or was on Mo or a silicide.", "A random 162 steps were searched again on PET-MAD alone, about three times as hard and from another seed. In rev-vdW-DF2 its top was over 0.1 eV lower (about 14% of a typical barrier) in 24, and that much higher in 11. Only 10 of the lower ones were converged saddles that lead to the products, and those were at most 0.5 eV lower.", "As a test of the program alone, VASP made r²SCAN+rVV10 single points on the same structures for 1099 steps of smaller fragments without spin. Its barriers differed from our DFT code's by a mean 0.004 eV (0.6% of their mean size), and by at most 0.03."], "outcome": "The top is a saddle that was converged on DFT's forces, with a negative curvature along its mode. DFT relaxations from its two sides gave the structures before and after it. Those could stop at 0.05 eV/Å, so either may be a shelf and no true minimum.", "top_above_the_reactants_eV": {"rev-vdW-DF2": 1.06, "r²SCAN+rVV10": 1.01, "optB88-vdW": 1.06, "RPBE": 1.26, "range": "0.25 eV, 23% of their mean size (0.05 eV without RPBE)"}, "reaction_energy_eV": {"rev-vdW-DF2": -0.08, "r²SCAN+rVV10": -0.36, "optB88-vdW": -0.2, "RPBE": -0.03, "range": "0.33 eV, 197% of their mean size (0.28 eV without RPBE)", "signs": "too near zero to tell"}, "rates": {"about": "By transition-state theory, at kT/h over the highest in free energy of the top and the two sides, with no tunnelling, diffusion or count of equivalent paths. Where two fragments meet, a constant is per site, and is to be multiplied by both coverages. The adsorbate's atoms vibrate harmonically on a rigid slab, with imaginary modes and those under 50 cm⁻¹ raised to that, which understates the entropy of what is loosely bound.", "°C": [200, 300, 400], "forward": {"rev-vdW-DF2_zero_point_change_to_the_top_eV": -0.14, "rev-vdW-DF2_prefactor_over_the_top_at_300_°C_per_s": "1.0e+12", "log10_rate_constant_per_s": {"rev-vdW-DF2": [2.3, 4.0, 5.2], "r²SCAN+rVV10": [2.7, 4.4, 5.5], "optB88-vdW": [2.2, 4.0, 5.2], "RPBE": [0.1, 2.2, 3.7], "range": [2.6, 2.2, 1.8], "range_without_RPBE": [0.5, 0.4, 0.3]}}, "backward": {"rev-vdW-DF2_zero_point_change_to_the_top_eV": 0.01, "rev-vdW-DF2_prefactor_over_the_top_at_300_°C_per_s": "4.3e+12", "log10_rate_constant_per_s": {"rev-vdW-DF2": [0.5, 2.6, 4.1], "r²SCAN+rVV10": [-2.1, 0.5, 2.3], "optB88-vdW": [-0.9, 1.5, 3.2], "RPBE": [-1.1, 1.3, 3.0], "range": [2.6, 2.1, 1.8], "range_without_RPBE": [2.6, 2.1, 1.8]}}}, "in_rev-vdW-DF2": {"apart": {"CH3CC*": "C to 2 Hf; C to 1 Hf", "CH2CC*": "C to 2 Hf; C to 1 Hf (×2)", "H*": "H to 1 Hf"}, "along_the_path": {"before": {"eV_against_the_top_on_the_structures_mesh": -1.04, "parting_C3–H5_Å": 1.1, "bonded": "C to 2 Hf; C to 1 Hf"}, "top": {"eV_against_the_top_on_the_structures_mesh": 0.0, "parting_C3–H5_Å": 1.54, "bonded": "C to 2 Hf; C to 1 Hf (×2); H to 2 Hf"}, "after": {"eV_against_the_top_on_the_structures_mesh": -1.04, "parting_C3–H5_Å": 3.0, "bonded": "C to 2 Hf; C to 1 Hf (×2); H to 1 Hf"}}, "at_the_top": {"bonds_to_the_slab_Å": {"C1–Hf(s)": [2.24, 2.47], "C2–Hf(s)": [2.35], "C3–Hf(s)": [2.57], "H5–Hf(s)": [2.06, 2.31]}, "own_bonds_Å": {"C1–C2": 1.27, "C2–C3": 1.41, "C3–H4": 1.1, "C3–H6": 1.1}, "bader_charge_e": -1.23, "bader_charges_e": {"C1": -0.43, "C2": -0.56, "C3": -0.07, "H4": 0.04, "H5": -0.25, "H6": 0.04}, "work_function_eV": {"clean": 2.87, "with_it": 3.2}, "d_band_centre_of_the_bonded_atoms_when_clean_eV": 1.44, "largest_move_of_a_slab_atom_Å": 0.47, "wavenumbers_cm-1": "891i 100 201 222 306 363 385 522 604 954 983 1039 1125 1231 1399 1870 2965 3021", "structure_Å": "C1 0.00 0.00 1.92; C2 -0.35 1.05 2.54; C3 -0.79 2.36 2.82; H4 -1.78 2.46 3.27; H5 -1.10 3.30 1.64; H6 -0.06 3.04 3.27; Hf(s) -0.60 1.79 0.33; Hf(s) 0.39 -1.17 0.05; Hf(s) -1.60 4.78 -0.07"}}, "run_times": ["a search for a fragment's poses with the learned potential PET-MAD (86 atoms): 287 s on 16 vCPUs (AMD EPYC).", "a search for a step's saddles with the learned potential PET-MAD (86 atoms): 685 s on 16 vCPUs (Intel Xeon).", "rev-vdW-DF2 search for a saddle and its ends in our DFT code, with the learned potential PET-MAD choosing the steps (86 atoms): 1,069 s on 16 vCPUs (AMD EPYC).", "rev-vdW-DF2 relaxation of a slab in our DFT code (80 atoms): 41 s on 16 vCPUs (AMD EPYC).", "rev-vdW-DF2 single point on a slab in our DFT code, with a search for lower electronic states, 3 runs (80 to 86 atoms): 50 to 641 s each on 16 vCPUs (AMD EPYC, Intel Xeon).", "r²SCAN+rVV10 single point on a slab in our DFT code, with a search for lower electronic states, 2 runs (80 to 86 atoms): 185 to 290 s each on 16 vCPUs (AMD EPYC, Intel Xeon).", "optB88-vdW single point on a slab in our DFT code, with a search for lower electronic states, 2 runs (80 to 86 atoms): 68 to 115 s each on 16 vCPUs (AMD EPYC, Intel Xeon).", "RPBE single point on a slab in our DFT code, with a search for lower electronic states, 2 runs (80 to 86 atoms): 60 to 76 s each on 16 vCPUs (AMD EPYC).", "searches for saddles and their ends with a learned potential, and not DFT (86 atoms): 20 s on one shared H100.", "rev-vdW-DF2 force constants of an adsorbate by finite differences in our DFT code (86 atoms): 1,854 s on 16 vCPUs (Intel Xeon)."]}